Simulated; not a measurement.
{"formula": "Rb2Te", "space_group": "Fm-3m", "property": "orbital make-up of the electronic states", "method": {"name": "r²SCAN+rVV10, with Löwdin's projections of the states", "program": "our DFT code", "known_error": "In our tests on 61 crystals, our DFT code and VASP agreed within 0.05 eV on a centre and 1 point on a share nine times in ten, but another choice of orbitals often changes a share by 10 to 60% of itself, and typically moves a centre by 0.1 eV, or by 0.3 for an early metal's d and 0.7 for a metal's p."}, "notes": ["Our DFT code projects the states on free atoms' orbitals, made orthogonal by Löwdin's method, and our own script averages over energy, so counts and shares are approximate.", "A shell's centre is the mean energy of the middle 80% of its filled states, over all its element's atoms, and its marks are the means around their 10% and 90% points. Its count includes its share of the bonds, so a formally empty shell has one too.", "Energies are from the valence-band top, and states are counted down to −17 eV. A shell may have gaps between its marks, so its centre is a mean and needn't be a level. Weight in a distant band can pull a mark far out, and the centre too.", "The shares of the highest filled and the lowest empty state are means over any states that are degenerate with them. Those within 0.3 eV can differ, since a flatter band nearby can outweigh that state.", "These states are calculated without spin–orbit coupling, which would split Rb 4p and Te 5p.", "The remaining notes are on the crystal's structure and ground state.", "A real form can lie above another if it is made at high pressure or temperature. DFT can also misrank two forms, as r²SCAN puts rutile above anatase, and hcp Co above bcc.", "The gap in r²SCAN+rVV10 is typically 20 to 30% too narrow, by our tests.", "With spin–orbit coupling a gap in r²SCAN+rVV10 is usually too narrow, so it needn't be nearer the real one than the gap without."], "caution": "Some of these results are doubtful; see the notes after them.", "values": {"filled_shells": {"Rb 4p": {"electrons_per_atom": 6.0, "centre_eV": -10.86, "lower_mark_eV": -11.0, "upper_mark_eV": -10.7}, "Te 5s": {"electrons_per_atom": 1.8, "centre_eV": -8.59, "lower_mark_eV": -9.2, "upper_mark_eV": -8.5}, "Te 5p": {"electrons_per_atom": 5.4, "centre_eV": -0.23, "lower_mark_eV": -0.6, "upper_mark_eV": 0.0}}, "shares_within_0.3_eV_of_the_valence_band_top_percent": {"Te 5p": 94, "the rest": 6}, "shares_within_0.3_eV_of_the_conduction_band_bottom_percent": {"Te 5s": 17, "Te 5p": 4, "the rest": 79}, "shares_of_the_highest_filled_state_percent": {"Te 5p": 97, "the rest": 3}, "shares_of_the_lowest_empty_state_percent": {"Te 5s": 19, "the rest": 81}}, "structure": {"cell": {"a": 8.476}, "sites": [["Rb", "8c", 0.25, 0.25, 0.25], ["Te", "4a", 0, 0, 0]], "relaxed_in": "r²SCAN+rVV10", "starting_structure": "a calculated one from the Materials Project"}, "ground_state": {"method": "r²SCAN+rVV10", "program": "our DFT code", "energy_above_hull_meV_per_atom": 8, "magnetic_order": "none"}, "notes_on_the_results": {"notes": ["The highest energy at which Rb 4p holds most of the states is −10.67 eV, and the next band begins 1.85 eV above that.", "The rest of the states lies in shells that aren't named, such as most elements' outer s, or in no orbital, as between the atoms. At the conduction-band bottom it is so large that the named shells are a poor description. Most metals' empty p shells aren't projected on, so their neighbours' counts and shares take in part of that weight.", "The remaining notes are on the crystal's structure and ground state.", "The crystal lies 8 meV per atom above another structure of this formula, one from the Materials Project in space group Pnma."]}, "run_times": {"this_property": ["Our DFT code, r²SCAN+rVV10 single point with density of states (3 atoms, 5×5×5 k-mesh, 12×12×12 k-mesh for the density of states): 12 s on 4 vCPUs (AMD EPYC)."]}}